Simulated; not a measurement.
{"formula": "Sr(ClO3)2", "space_group": "Fdd2", "property": "second-order optical susceptibility", "method": {"name": "r²SCAN perturbation theory to third order, for the electrons at low frequency with the ions held", "program": "The DFT code, with our own scripts for the figures over directions", "known_error": "In our tests on 17 crystals with gaps over 1.5 eV in r²SCAN, a main entry was typically 15% from the one measured with infrared light and at worst 3 times it, in NaNO₂, and small entries were far rougher."}, "notes": ["The response has local fields but no excitons, and keeps r²SCAN's own gap, which is about 5.9 eV on its k-mesh, though a mesh can miss the band edges.", "d is half of χ⁽²⁾, in Voigt's notation with x, y and z along a, b and c. Symmetry, and Kleinman's at low frequency, gives the entries that aren't listed, and all change sign in the inverted crystal.", "A powder's d is Kurtz and Perry's root mean square over orientations, which ignores phase matching. The largest d is a size, without its sign.", "Miller's ratio is the powder's d over the cube of the mean linear susceptibility.", "The remaining notes are on the crystal's structure and ground state.", "The gap in r²SCAN is typically 20 to 30% too narrow, by our tests."], "caution": "Some of these results are doubtful; see the notes after them.", "structure": {"cell": {"a": 11.528, "b": 12.619, "c": 7.466}, "sites": [["Sr", "8a", 0, 0, 0], ["Cl", "16b", 0.0533, 0.2309, 0.6862], ["O", "16b", 0.0116, 0.368, 0.231], ["O", "16b", 0.0407, 0.1927, 0.1297], ["O", "16b", 0.1224, 0.2088, 0.5243]], "relaxed_in": "r²SCAN", "starting_structure": "a calculated one from the Materials Project"}, "values": {"powder_d_pm_per_V": 0.28, "largest_d_with_pump_and_harmonic_polarised_alike_pm_per_V": 0.55, "light_polarised_for_that_d": "along c", "d_pm_per_V": {"d33": 0.55, "d32": 0.15, "d31": 0.04}, "refractive_indices_for_light_polarised": {"along a": 1.608, "along b": 1.625, "along c": 1.571}, "miller_ratio_pm_per_V": 0.074}, "ground_state": {"method": "r²SCAN", "program": "dft", "energy_above_hull_meV_per_atom": 115, "magnetic_order": "none"}, "notes_on_the_results": {"notes": ["A polar vibration, at 13i cm⁻¹, is too near zero to tell whether the crystal would distort."]}, "run_times": {"this_property": ["r²SCAN DFPT Raman tensors and χ⁽²⁾ with their ground state (18 atoms, 3×3×3 k-mesh, further k-points of its own for the field's response): 2.4 min on 16 vCPUs (Intel Xeon)."]}}